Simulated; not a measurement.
{"series": "A free film of polar orthorhombic (Pca2₁) Hf0.5Zr0.5O2 with (111) faces, at its crystal's own lattice, with 1 × (OH⁻ added on the polarisation's positive face and H⁺ added on its negative one) in the cell", "what_changes": "the thickness", "about": "These values are gathered from the members' own records, and the series may have further members that aren't given here. A pair of members is compared in the methods that have both. The methods disagree on it if two put it in opposite orders, each by more than any stated margin, and it's otherwise too close to tell if one is within that margin. Signs are counted likewise. A percentage is null where the mean size is within the margin. Agreement between methods doesn't show that they're right.", "quantities": [{"quantity": "the mean surface energy of its two faces, against free H2O at 0 K, in J/m²", "methods_and_checks": ["Single points, in VASP unless another code is named, on r²SCAN+rVV10 structures that the learned potential PET-MAD searched, at 0 K with static nuclei. One-shot HSE06 is HSE06's energy and levels on r²SCAN+rVV10's orbitals, without self-consistency. It hasn't been checked against measurements. A search with twice the effort, from another seed, found a lower form, by over 0.02 J/m², in 3 of 34 films with an ending or moved ions that keep their phase. The largest gain was 0.09 J/m², or 8% of their mean surface energy. The records give the forms so found, but a film with no such start may have missed as much."], "members": [{"member": "2 layers", "note": "Its polar shift is only rough, and can be off by up to 40% of the crystal's. It's taken from its middle cations' bonded anions alone, as the film is too thin or too rearranged for their whole cages.", "r²SCAN+rVV10": 1.209, "r²SCAN": 1.007, "PBEsol": 0.963, "LDA": 1.135, "one-shot HSE06": 0.938, "HSE06": 0.934}, {"member": "3 layers", "r²SCAN+rVV10": 1.225, "r²SCAN": 1.016, "PBEsol": 0.97, "LDA": 1.14, "one-shot HSE06": 0.95, "HSE06": 0.947}, {"member": "4 layers", "r²SCAN+rVV10": 1.222, "r²SCAN": 1.011, "PBEsol": 0.965, "LDA": 1.134, "one-shot HSE06": 0.945}, {"member": "5 layers", "r²SCAN+rVV10": 1.224, "r²SCAN": 1.012, "PBEsol": 0.966, "LDA": 1.134, "one-shot HSE06": 0.947}, {"member": "6 layers", "r²SCAN+rVV10": 1.225, "r²SCAN": 1.012, "PBEsol": 0.966, "LDA": 1.137, "one-shot HSE06": 0.947}, {"member": "8 layers", "r²SCAN+rVV10": 1.227, "r²SCAN": 1.014, "PBEsol": 0.966, "LDA": 1.135, "one-shot HSE06": 0.951}, {"member": "10 layers", "r²SCAN+rVV10": 1.228, "r²SCAN": 1.015, "PBEsol": 0.967, "LDA": 1.138, "one-shot HSE06": 0.951}], "agreement": {"margin": 0.02, "all methods": {"on_each_member's_sign": {"agree": 7, "disagree": 0}, "on_each_pair's_order": {"agree": 0, "disagree": 0, "too_close_to_tell": 21}}, "r²SCAN against r²SCAN+rVV10": {"on_each_member's_sign": {"agree": 7, "disagree": 0}, "on_each_pair's_order": {"agree": 0, "disagree": 0, "too_close_to_tell": 21}, "mean_difference": -0.21, "mean_absolute_difference_as_percent_of_the_mean_size": 17.2, "mean_absolute_difference_in_changes_between_members_as_percent_of_their_mean_size": null}, "PBEsol against r²SCAN+rVV10": {"on_each_member's_sign": {"agree": 7, "disagree": 0}, "on_each_pair's_order": {"agree": 0, "disagree": 0, "too_close_to_tell": 21}, "mean_difference": -0.257, "mean_absolute_difference_as_percent_of_the_mean_size": 21.0, "mean_absolute_difference_in_changes_between_members_as_percent_of_their_mean_size": null}, "LDA against r²SCAN+rVV10": {"on_each_member's_sign": {"agree": 7, "disagree": 0}, "on_each_pair's_order": {"agree": 0, "disagree": 0, "too_close_to_tell": 21}, "mean_difference": -0.0867, "mean_absolute_difference_as_percent_of_the_mean_size": 7.1, "mean_absolute_difference_in_changes_between_members_as_percent_of_their_mean_size": null}, "one-shot HSE06 against r²SCAN+rVV10": {"on_each_member's_sign": {"agree": 7, "disagree": 0}, "on_each_pair's_order": {"agree": 0, "disagree": 0, "too_close_to_tell": 21}, "mean_difference": -0.276, "mean_absolute_difference_as_percent_of_the_mean_size": 22.6, "mean_absolute_difference_in_changes_between_members_as_percent_of_their_mean_size": null}, "HSE06 against r²SCAN+rVV10": {"on_each_member's_sign": {"agree": 2, "disagree": 0}, "on_each_pair's_order": {"agree": 0, "disagree": 0, "too_close_to_tell": 1}, "mean_difference": -0.277, "mean_absolute_difference_as_percent_of_the_mean_size": 22.7, "mean_absolute_difference_in_changes_between_members_as_percent_of_their_mean_size": null}}}, {"quantity": "the film's energy over the compound's usual crystal, against free H2O at 0 K, in meV per cation", "methods_and_checks": ["Single points, in VASP unless another code is named, on r²SCAN+rVV10 structures that the learned potential PET-MAD searched, at 0 K with static nuclei. One-shot HSE06 is HSE06's energy and levels on r²SCAN+rVV10's orbitals, without self-consistency. It hasn't been checked against measurements. A search with twice the effort, from another seed, found a lower form, by over 0.02 J/m², in 3 of 34 films with an ending or moved ions that keep their phase. The largest gain was 0.09 J/m², or 8% of their mean surface energy. The records give the forms so found, but a film with no such start may have missed as much."], "members": [{"member": "2 layers", "note": "Its polar shift is only rough, and can be off by up to 40% of the crystal's. It's taken from its middle cations' bonded anions alone, as the film is too thin or too rearranged for their whole cages.", "r²SCAN+rVV10": 895.2, "r²SCAN": 767.6, "PBEsol": 737.1, "LDA": 846.8, "one-shot HSE06": 730.2, "HSE06": 728.3}, {"member": "3 layers", "r²SCAN+rVV10": 617.0, "r²SCAN": 534.1, "PBEsol": 513.2, "LDA": 581.6, "one-shot HSE06": 514.6, "HSE06": 513.5}, {"member": "4 layers", "r²SCAN+rVV10": 471.5, "r²SCAN": 412.5, "PBEsol": 396.8, "LDA": 444.9, "one-shot HSE06": 400.7}, {"member": "5 layers", "r²SCAN+rVV10": 385.6, "r²SCAN": 341.3, "PBEsol": 328.8, "LDA": 364.6, "one-shot HSE06": 334.5}, {"member": "6 layers", "r²SCAN+rVV10": 328.0, "r²SCAN": 293.5, "PBEsol": 283.3, "LDA": 311.8, "one-shot HSE06": 289.7}, {"member": "8 layers", "r²SCAN+rVV10": 256.0, "r²SCAN": 234.2, "PBEsol": 226.3, "LDA": 244.2, "one-shot HSE06": 234.5}, {"member": "10 layers", "r²SCAN+rVV10": 212.6, "r²SCAN": 198.4, "PBEsol": 192.2, "LDA": 204.5, "one-shot HSE06": 200.9}], "agreement": {"margin": 3.0, "all methods": {"on_each_member's_sign": {"agree": 7, "disagree": 0}, "on_each_pair's_order": {"agree": 21, "disagree": 0}}, "r²SCAN against r²SCAN+rVV10": {"on_each_member's_sign": {"agree": 7, "disagree": 0}, "on_each_pair's_order": {"agree": 21, "disagree": 0}, "mean_difference": -54.9, "mean_absolute_difference_as_percent_of_the_mean_size": 12.1, "mean_absolute_difference_in_changes_between_members_as_percent_of_their_mean_size": 16.7}, "PBEsol against r²SCAN+rVV10": {"on_each_member's_sign": {"agree": 7, "disagree": 0}, "on_each_pair's_order": {"agree": 21, "disagree": 0}, "mean_difference": -69.7, "mean_absolute_difference_as_percent_of_the_mean_size": 15.4, "mean_absolute_difference_in_changes_between_members_as_percent_of_their_mean_size": 20.3}, "LDA against r²SCAN+rVV10": {"on_each_member's_sign": {"agree": 7, "disagree": 0}, "on_each_pair's_order": {"agree": 21, "disagree": 0}, "mean_difference": -23.9, "mean_absolute_difference_as_percent_of_the_mean_size": 5.3, "mean_absolute_difference_in_changes_between_members_as_percent_of_their_mean_size": 6.1}, "one-shot HSE06 against r²SCAN+rVV10": {"on_each_member's_sign": {"agree": 7, "disagree": 0}, "on_each_pair's_order": {"agree": 21, "disagree": 0}, "mean_difference": -65.8, "mean_absolute_difference_as_percent_of_the_mean_size": 14.6, "mean_absolute_difference_in_changes_between_members_as_percent_of_their_mean_size": 22.5}, "HSE06 against r²SCAN+rVV10": {"on_each_member's_sign": {"agree": 2, "disagree": 0}, "on_each_pair's_order": {"agree": 1, "disagree": 0}, "mean_difference": -135.0, "mean_absolute_difference_as_percent_of_the_mean_size": 17.9, "mean_absolute_difference_in_changes_between_members_as_percent_of_their_mean_size": 22.8}}}, {"quantity": "the film's gap, in eV", "methods_and_checks": ["Single points, in VASP unless another code is named, on r²SCAN+rVV10 structures that the learned potential PET-MAD searched, at 0 K with static nuclei. One-shot HSE06 is HSE06's energy and levels on r²SCAN+rVV10's orbitals, without self-consistency. The crystals' ionisation energies in HSE06, one-shot or self-consistent, against 9 from photoemission on oxides and GaN: 7% off on average (our mark is 10%), and 3 are too large in size; the changes between them are 71% off (mark 50%), and 24 of 27 go the right way. This missed our marks. A search with twice the effort, from another seed, found a lower form, by over 0.02 J/m², in 3 of 34 films with an ending or moved ions that keep their phase. The largest gain was 0.09 J/m², or 8% of their mean surface energy. The records give the forms so found, but a film with no such start may have missed as much. With hydrogen on the faces, the levels depend on which of several nearly tied arrangements is lowest. In 33 of our first 94 watered films with several forms, those within 0.1 eV of each other differed by over 0.5 eV in the vacuum's step, and by up to 1.9 eV, or 30% of an ionisation energy. One-shot gaps are wider than self-consistent ones by 10% in TiO2, 32% in CeO2, and within 5% of them in our other compounds that had both."], "members": [{"member": "2 layers", "note": "Its polar shift is only rough, and can be off by up to 40% of the crystal's. It's taken from its middle cations' bonded anions alone, as the film is too thin or too rearranged for their whole cages.", "r²SCAN+rVV10": 4.11, "one-shot HSE06": 5.31, "HSE06": 5.19}, {"member": "3 layers", "r²SCAN+rVV10": 4.21, "one-shot HSE06": 5.45, "HSE06": 5.33}, {"member": "4 layers", "r²SCAN+rVV10": 4.2, "one-shot HSE06": 5.44}, {"member": "5 layers", "r²SCAN+rVV10": 4.14, "one-shot HSE06": 5.38}, {"member": "6 layers", "r²SCAN+rVV10": 4.06, "one-shot HSE06": 5.3}, {"member": "8 layers", "r²SCAN+rVV10": 3.9, "one-shot HSE06": 5.14}, {"member": "10 layers", "r²SCAN+rVV10": 3.74, "one-shot HSE06": 4.99}], "agreement": {"margin": 0.05, "all methods": {"on_each_member's_sign": {"agree": 7, "disagree": 0}, "on_each_pair's_order": {"agree": 18, "disagree": 0, "too_close_to_tell": 3}}, "one-shot HSE06 against r²SCAN+rVV10": {"on_each_member's_sign": {"agree": 7, "disagree": 0}, "on_each_pair's_order": {"agree": 18, "disagree": 0, "too_close_to_tell": 3}, "mean_difference": 1.24, "mean_absolute_difference_as_percent_of_the_mean_size": 30.5, "mean_absolute_difference_in_changes_between_members_as_percent_of_their_mean_size": 7.2}, "HSE06 against r²SCAN+rVV10": {"on_each_member's_sign": {"agree": 2, "disagree": 0}, "on_each_pair's_order": {"agree": 1, "disagree": 0}, "mean_difference": 1.1, "mean_absolute_difference_as_percent_of_the_mean_size": 26.4, "mean_absolute_difference_in_changes_between_members_as_percent_of_their_mean_size": 40.0}}}, {"quantity": "the crystal's ionisation energy through the film's faces, as their mean, in eV", "methods_and_checks": ["Single points, in VASP unless another code is named, on r²SCAN+rVV10 structures that the learned potential PET-MAD searched, at 0 K with static nuclei. One-shot HSE06 is HSE06's energy and levels on r²SCAN+rVV10's orbitals, without self-consistency. The crystals' ionisation energies in HSE06, one-shot or self-consistent, against 9 from photoemission on oxides and GaN: 7% off on average (our mark is 10%), and 3 are too large in size; the changes between them are 71% off (mark 50%), and 24 of 27 go the right way. This missed our marks. A search with twice the effort, from another seed, found a lower form, by over 0.02 J/m², in 3 of 34 films with an ending or moved ions that keep their phase. The largest gain was 0.09 J/m², or 8% of their mean surface energy. The records give the forms so found, but a film with no such start may have missed as much. With hydrogen on the faces, the levels depend on which of several nearly tied arrangements is lowest. In 33 of our first 94 watered films with several forms, those within 0.1 eV of each other differed by over 0.5 eV in the vacuum's step, and by up to 1.9 eV, or 30% of an ionisation energy. One-shot gaps are wider than self-consistent ones by 10% in TiO2, 32% in CeO2, and within 5% of them in our other compounds that had both."], "members": [{"member": "2 layers", "note": "Its polar shift is only rough, and can be off by up to 40% of the crystal's. It's taken from its middle cations' bonded anions alone, as the film is too thin or too rearranged for their whole cages.", "r²SCAN+rVV10": 6.77, "one-shot HSE06": 7.52, "HSE06": 7.49}, {"member": "3 layers", "r²SCAN+rVV10": 6.77, "one-shot HSE06": 7.52, "HSE06": 7.47}, {"member": "4 layers", "r²SCAN+rVV10": 6.74, "one-shot HSE06": 7.49}, {"member": "5 layers", "r²SCAN+rVV10": 6.69, "one-shot HSE06": 7.44}, {"member": "6 layers", "r²SCAN+rVV10": 6.71, "one-shot HSE06": 7.46}, {"member": "8 layers", "r²SCAN+rVV10": 6.69, "one-shot HSE06": 7.44}, {"member": "10 layers", "r²SCAN+rVV10": 6.69, "one-shot HSE06": 7.44}], "agreement": {"margin": 0.05, "all methods": {"on_each_member's_sign": {"agree": 7, "disagree": 0}, "on_each_pair's_order": {"agree": 8, "disagree": 0, "too_close_to_tell": 13}}, "one-shot HSE06 against r²SCAN+rVV10": {"on_each_member's_sign": {"agree": 7, "disagree": 0}, "on_each_pair's_order": {"agree": 8, "disagree": 0, "too_close_to_tell": 13}, "mean_difference": 0.75, "mean_absolute_difference_as_percent_of_the_mean_size": 11.2, "mean_absolute_difference_in_changes_between_members_as_percent_of_their_mean_size": null}, "HSE06 against r²SCAN+rVV10": {"on_each_member's_sign": {"agree": 2, "disagree": 0}, "on_each_pair's_order": {"agree": 0, "disagree": 0, "too_close_to_tell": 1}, "mean_difference": 0.71, "mean_absolute_difference_as_percent_of_the_mean_size": 10.5, "mean_absolute_difference_in_changes_between_members_as_percent_of_their_mean_size": null}}}, {"quantity": "the energy of the change from the bare film, against free H2O at 0 K, in eV for each pair of charges", "methods_and_checks": ["Single points, in VASP unless another code is named, on r²SCAN+rVV10 structures that the learned potential PET-MAD searched, at 0 K with static nuclei. One-shot HSE06 is HSE06's energy and levels on r²SCAN+rVV10's orbitals, without self-consistency. It hasn't been checked against measurements. A search with twice the effort, from another seed, found a lower form, by over 0.02 J/m², in 3 of 34 films with an ending or moved ions that keep their phase. The largest gain was 0.09 J/m², or 8% of their mean surface energy. The records give the forms so found, but a film with no such start may have missed as much."], "members": [{"member": "2 layers", "note": "Its polar shift is only rough, and can be off by up to 40% of the crystal's. It's taken from its middle cations' bonded anions alone, as the film is too thin or too rearranged for their whole cages.", "r²SCAN+rVV10": -1.815, "r²SCAN": -1.661, "PBEsol": -1.551, "LDA": -1.925, "one-shot HSE06": -1.422, "HSE06": -1.423}, {"member": "3 layers", "r²SCAN+rVV10": -2.086, "r²SCAN": -1.915, "PBEsol": -1.777, "LDA": -2.133, "one-shot HSE06": -1.628, "HSE06": -1.627}, {"member": "4 layers", "r²SCAN+rVV10": -2.31, "r²SCAN": -2.116, "PBEsol": -2.023, "LDA": -2.429, "one-shot HSE06": -1.835}, {"member": "5 layers", "r²SCAN+rVV10": -2.481, "r²SCAN": -2.275, "PBEsol": -2.18, "LDA": -2.585, "one-shot HSE06": -1.971}, {"member": "6 layers", "r²SCAN+rVV10": -2.656, "r²SCAN": -2.443, "PBEsol": -2.344, "LDA": -2.736, "one-shot HSE06": -2.123}, {"member": "8 layers", "r²SCAN+rVV10": -2.999, "r²SCAN": -2.75, "PBEsol": -2.678, "LDA": -3.112, "one-shot HSE06": -2.397}, {"member": "10 layers", "r²SCAN+rVV10": -3.344, "r²SCAN": -3.074, "PBEsol": -3.005, "LDA": -3.432, "one-shot HSE06": -2.695}], "agreement": {"margin": 0.03, "all methods": {"on_each_member's_sign": {"agree": 7, "disagree": 0}, "on_each_pair's_order": {"agree": 21, "disagree": 0}}, "r²SCAN against r²SCAN+rVV10": {"on_each_member's_sign": {"agree": 7, "disagree": 0}, "on_each_pair's_order": {"agree": 21, "disagree": 0}, "mean_difference": 0.208, "mean_absolute_difference_as_percent_of_the_mean_size": 8.2, "mean_absolute_difference_in_changes_between_members_as_percent_of_their_mean_size": 7.7}, "PBEsol against r²SCAN+rVV10": {"on_each_member's_sign": {"agree": 7, "disagree": 0}, "on_each_pair's_order": {"agree": 21, "disagree": 0}, "mean_difference": 0.305, "mean_absolute_difference_as_percent_of_the_mean_size": 12.1, "mean_absolute_difference_in_changes_between_members_as_percent_of_their_mean_size": 4.5}, "LDA against r²SCAN+rVV10": {"on_each_member's_sign": {"agree": 7, "disagree": 0}, "on_each_pair's_order": {"agree": 21, "disagree": 0}, "mean_difference": -0.0944, "mean_absolute_difference_as_percent_of_the_mean_size": 3.7, "mean_absolute_difference_in_changes_between_members_as_percent_of_their_mean_size": 4.5}, "one-shot HSE06 against r²SCAN+rVV10": {"on_each_member's_sign": {"agree": 7, "disagree": 0}, "on_each_pair's_order": {"agree": 21, "disagree": 0}, "mean_difference": 0.517, "mean_absolute_difference_as_percent_of_the_mean_size": 20.5, "mean_absolute_difference_in_changes_between_members_as_percent_of_their_mean_size": 16.5}, "HSE06 against r²SCAN+rVV10": {"on_each_member's_sign": {"agree": 2, "disagree": 0}, "on_each_pair's_order": {"agree": 1, "disagree": 0}, "mean_difference": 0.425, "mean_absolute_difference_as_percent_of_the_mean_size": 21.8, "mean_absolute_difference_in_changes_between_members_as_percent_of_their_mean_size": 24.7}}}, {"quantity": "the mean surface stress, in N/m", "methods_and_checks": ["Single points, in VASP unless another code is named, on r²SCAN+rVV10 structures that the learned potential PET-MAD searched, at 0 K with static nuclei. One-shot HSE06 is HSE06's energy and levels on r²SCAN+rVV10's orbitals, without self-consistency. It hasn't been checked against measurements. A search with twice the effort, from another seed, found a lower form, by over 0.02 J/m², in 3 of 34 films with an ending or moved ions that keep their phase. The largest gain was 0.09 J/m², or 8% of their mean surface energy. The records give the forms so found, but a film with no such start may have missed as much."], "members": [{"member": "2 layers", "note": "Its polar shift is only rough, and can be off by up to 40% of the crystal's. It's taken from its middle cations' bonded anions alone, as the film is too thin or too rearranged for their whole cages.", "r²SCAN+rVV10": 3.98}, {"member": "3 layers", "r²SCAN+rVV10": 4.12}, {"member": "4 layers", "r²SCAN+rVV10": 4.09}, {"member": "5 layers", "r²SCAN+rVV10": 4.11}, {"member": "6 layers", "r²SCAN+rVV10": 4.21}, {"member": "8 layers", "r²SCAN+rVV10": 4.18}, {"member": "10 layers", "r²SCAN+rVV10": 4.32}]}, {"quantity": "the vacuum's level beside the polarisation's negative face, over that beside its positive one, in eV", "methods_and_checks": ["Single points, in VASP unless another code is named, on r²SCAN+rVV10 structures that the learned potential PET-MAD searched, at 0 K with static nuclei. One-shot HSE06 is HSE06's energy and levels on r²SCAN+rVV10's orbitals, without self-consistency. It hasn't been checked against measurements. A search with twice the effort, from another seed, found a lower form, by over 0.02 J/m², in 3 of 34 films with an ending or moved ions that keep their phase. The largest gain was 0.09 J/m², or 8% of their mean surface energy. The records give the forms so found, but a film with no such start may have missed as much. With hydrogen on the faces, the levels depend on which of several nearly tied arrangements is lowest. In 33 of our first 94 watered films with several forms, those within 0.1 eV of each other differed by over 0.5 eV in the vacuum's step, and by up to 1.9 eV, or 30% of an ionisation energy."], "members": [{"member": "2 layers", "note": "Its polar shift is only rough, and can be off by up to 40% of the crystal's. It's taken from its middle cations' bonded anions alone, as the film is too thin or too rearranged for their whole cages.", "r²SCAN+rVV10": -0.39, "r²SCAN": -0.39, "PBEsol": -0.37, "LDA": -0.37}, {"member": "3 layers", "r²SCAN+rVV10": -0.42, "r²SCAN": -0.42, "PBEsol": -0.41, "LDA": -0.4}, {"member": "4 layers", "r²SCAN+rVV10": -0.47, "r²SCAN": -0.47, "PBEsol": -0.44, "LDA": -0.43}, {"member": "5 layers", "r²SCAN+rVV10": -0.54, "r²SCAN": -0.54, "PBEsol": -0.5, "LDA": -0.5}, {"member": "6 layers", "r²SCAN+rVV10": -0.64, "r²SCAN": -0.64, "PBEsol": -0.59, "LDA": -0.58}, {"member": "8 layers", "r²SCAN+rVV10": -0.79, "r²SCAN": -0.8, "PBEsol": -0.72, "LDA": -0.71}, {"member": "10 layers", "r²SCAN+rVV10": -0.94, "r²SCAN": -0.94, "PBEsol": -0.84, "LDA": -0.83}], "agreement": {"margin": 0.05, "all methods": {"on_each_member's_sign": {"agree": 7, "disagree": 0}, "on_each_pair's_order": {"agree": 19, "disagree": 0, "too_close_to_tell": 2}}, "r²SCAN against r²SCAN+rVV10": {"on_each_member's_sign": {"agree": 7, "disagree": 0}, "on_each_pair's_order": {"agree": 19, "disagree": 0, "too_close_to_tell": 2}, "mean_difference": -0.00143, "mean_absolute_difference_as_percent_of_the_mean_size": 0.2, "mean_absolute_difference_in_changes_between_members_as_percent_of_their_mean_size": 1.2}, "PBEsol against r²SCAN+rVV10": {"on_each_member's_sign": {"agree": 7, "disagree": 0}, "on_each_pair's_order": {"agree": 19, "disagree": 0, "too_close_to_tell": 2}, "mean_difference": 0.0457, "mean_absolute_difference_as_percent_of_the_mean_size": 7.6, "mean_absolute_difference_in_changes_between_members_as_percent_of_their_mean_size": 15.2}, "LDA against r²SCAN+rVV10": {"on_each_member's_sign": {"agree": 7, "disagree": 0}, "on_each_pair's_order": {"agree": 19, "disagree": 0, "too_close_to_tell": 2}, "mean_difference": 0.0529, "mean_absolute_difference_as_percent_of_the_mean_size": 8.8, "mean_absolute_difference_in_changes_between_members_as_percent_of_their_mean_size": 16.0}}}, {"quantity": "the polar shift in the film's middle, as a percentage of the crystal's", "methods_and_checks": ["Single points, in VASP unless another code is named, on r²SCAN+rVV10 structures that the learned potential PET-MAD searched, at 0 K with static nuclei. One-shot HSE06 is HSE06's energy and levels on r²SCAN+rVV10's orbitals, without self-consistency. It hasn't been checked against measurements. A search with twice the effort, from another seed, found a lower form, by over 0.02 J/m², in 3 of 34 films with an ending or moved ions that keep their phase. The largest gain was 0.09 J/m², or 8% of their mean surface energy. The records give the forms so found, but a film with no such start may have missed as much. With hydrogen on the faces, the levels depend on which of several nearly tied arrangements is lowest. In 33 of our first 94 watered films with several forms, those within 0.1 eV of each other differed by over 0.5 eV in the vacuum's step, and by up to 1.9 eV, or 30% of an ionisation energy."], "members": [{"member": "2 layers", "note": "Its polar shift is only rough, and can be off by up to 40% of the crystal's. It's taken from its middle cations' bonded anions alone, as the film is too thin or too rearranged for their whole cages."}, {"member": "3 layers", "r²SCAN+rVV10": 103.0}, {"member": "4 layers"}, {"member": "5 layers", "r²SCAN+rVV10": 105.0}, {"member": "6 layers"}, {"member": "8 layers"}, {"member": "10 layers"}]}]}